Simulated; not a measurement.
{"formula": "MnCO3", "space_group": "R-3c", "property": "relaxed structure and ground state", "method": {"name": "PBE0", "program": "dft", "in_general": "The crystal is relaxed with density functional theory in a plane-wave PAW code, using PBE0, a hybrid functional with a quarter of exact exchange, with spin. DFT starts from a learned potential's guess (PET-MAD or PET-OMat) where that lies near the starting structure, and from the starting structure too where the guess goes far. A few collinear magnetic orders are tried wherever a moment survives, and the relaxation keeps the starting symmetry unless such an order lowers it. All this is at 0 K, for perfectly ordered crystals, without zero-point energy, spin–orbit coupling, a Hubbard U or long-range dispersion forces. Here r²SCAN relaxes each crystal first and searches its magnetic orders. PBE0 then relaxes it again on a coarser k-mesh, and its energy is corrected to the usual mesh by the change that r²SCAN shows between the two. In HSE06, where we tested it, that leaves an error of about 2 meV per atom in an insulator, and up to 20 in a metal. Where both functionals give a crystal no moments and a gap of over 0.15 eV, and r²SCAN shows that the coarser mesh displaces its structure, that is corrected in the same way."}, "structure": {"cell": {"a": 4.775, "c": 15.732}, "sites": [["Mn", "6b", 0, 0, 0], ["C", "6a", 0, 0, 0.25], ["O", "18e", 0.268, 0, 0.25]], "relaxed_in": "PBE0", "starting_structure": "a measured one from the Crystallography Open Database", "before_relaxation": {"space_group": "R-3c", "cell": {"a": 4.773, "c": 15.642}, "sites": [["Mn", "6b", 0, 0, 0], ["C", "6a", 0, 0, 0.25], ["O", "18e", 0.2695, 0, 0.25]]}}, "values": {"volume_Å3_per_atom": 10.35, "density_g_per_cm3": 3.69, "formation_energy_eV_per_atom": -1.755, "band_gap_eV": 6.25, "least_direct_gap_eV": 6.44, "magnetic_order": "antiferromagnetic", "net_spin_moment_μB_per_formula_unit": 0.0, "largest_atomic_spin_moment_μB": 4.32}, "measured": ["Measured at an unlisted temperature: a = 4.773 Å and c = 15.642 Å (Maslen et al., Acta Crystallographica B, 1995; COD 2101387). The relaxed volume is 0.7% larger. In the measured cell, the relaxed fractional coordinates put every atom within 0.01 Å of its measured place."], "notes_on_the_results": {"notes": ["Relaxed MnCO₃: space group R-3c, 10 atoms in the primitive cell, 10.35 Å³ per atom, 3.69 g/cm³", "Neighbours: Mn has 6 O at 2.20 Å [MnO₆ octahedron]. C has 3 O at 1.28 Å. O has 1 C at 1.28 Å and 2 Mn at 2.20 Å. The shortest Mn–Mn distance is 3.80 Å.", "Formation energy: −1.755 eV per atom, from antiferromagnetic δ-Mn (space group Im-3m, not its usual form), graphite (space group P6_3/mmc) and O₂ molecules.", "Magnetism: antiferromagnetic, with no net moment. Spins are opposed in all of the Mn–Mn pairs at 3.80 Å and in none at 4.78 Å. The spins form alternating (001) layers, 2.6 Å apart. The moments within atomic spheres, whose radii are about 0.4 of each atom's shortest bond and so grow with it, are Mn ±4.32 μB. r²SCAN searched the magnetic orders from six collinear starts, and its best with opposed spins was then relaxed in PBE0, as were parallel spins. In PBE0 it lies 12.7 meV per Mn below them. In r²SCAN itself, the best order with opposed spins lies 20 meV per Mn below parallel spins.", "r²SCAN had relaxed the crystal to 10.24 Å³ per atom.", "Band gap (PBE0): 6.25 eV, indirect, from the zone-boundary point k = (0.5, 0, 0.5) to the zone-boundary point k = (0, 0, 1.5). The least direct gap is 6.44 eV, at the zone-boundary point k = (0, 0, 1.5). On this structure r²SCAN's gap is 3.56 eV, and its least direct gap is 3.63 eV. Here k is in the reciprocal axes of the conventional cell."]}, "run_times": {"this_calculation": ["r²SCAN single point, 11 runs (spin-polarised): from 5 s (10 atoms, 4×4×4 k-mesh, light settings) to 22 s (10 atoms, 432 k-points) on 4 vCPUs, summing to 2.4 min.", "r²SCAN single point, 2 runs (10 atoms, 432 k-points, spin-polarised): 6 to 16 s each on 16 vCPUs.", "r²SCAN relaxation (10 atoms, 108 k-points, spin-polarised, 5 steps): 27 s on 4 vCPUs (AMD EPYC).", "PBE0 single point, 4 runs (10 atoms, 36 k-points, spin-polarised): 17 to 31 s each on 16 vCPUs (Intel Xeon), summing to 87 s.", "PBEsol+U single point, 2 runs (10 atoms, 25 k-points, spin-polarised): 3 s each on 4 vCPUs (Intel Xeon).", "PBE0 relaxation, 2 runs (10 atoms, 36 k-points, spin-polarised, 4 steps): 41 to 61 s each on 16 vCPUs.", "r²SCAN single point with band energies, 2 runs (10 atoms, 432 k-points, spin-polarised): 11 s (bands at 141 k-points) and 12 s (bands at 51 k-points) on 16 vCPUs.", "PBE0 single point with band energies (10 atoms, 4×4×4 k-mesh, bands at 3 k-points, spin-polarised): 46 s on 16 vCPUs (Intel Xeon).", "Together these used 86 vCPU-minutes."]}}